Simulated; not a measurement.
{"material": "amorphous Ti₇₁Nb₁₉Zn₁₀ oxide", "family": "optical oxide films and glasses", "design": {"base": "Ti", "second": "Zn", "second_percent": 10, "third": "Nb", "third_percent": 19, "fourth": null, "fourth_percent": 0}, "nominal_atomic_percent": {"Nb": 6.34, "O": 66.61, "Ti": 23.71, "Zn": 3.34}, "method": "One cell of this glass, which learned potentials quenched from the melt and DFT then relaxed. One cell's values scatter about the glass's. Springs kept the hot anions from pairing. So fast a quench leaves more disorder than a real glass has, and the composition may really crystallise or unmix. VASP then calculated the cells in r²SCAN+rVV10 at one k-point, without spin. A cell counts as relaxed if no force is over 0.15 eV/Å. A learned potential proposes how the ions follow a strain or a field, and directions in which it slides are pinned. That can leave one cell's modulus a fifth too high. The moduli are Voigt's averages, an upper bound. Neighbours are counted within 1.32 times the cation's usual distance to its three nearest anions, and their means are over the cations. The mean bond length averages each kind of bond's median. The formation energy is from the elements' crystals and molecules, whose runs had their own cutoff and k-meshes, with no correction. The electrons' responses are plain r²SCAN's. The spectrum is of independent electrons on a finer mesh, with the empty bands raised by HSE06's shift. Tauc's line is fitted where α is 30,000 to 200,000 per cm, and no gap is given where it ends well below the cells' lowest transitions. The index is at 633 nm, from ε∞ in a finite field, with that spectrum's dispersion.", "check_against_measurements": {"summary": "Against measurements on dense films and bulk glasses of oxides and oxynitrides, this method's mean error, and its root-mean-square error in a change, were: density 1% low and 5% (45 cases); Young's modulus 18% low and 21% (29 cases); index 1% high and 3% (34 cases); dielectric constant κ 3% low and 37% (76 cases); Tauc gap 13% low and 23% (31 cases, and 1 with no value). Over amorphous materials of all sorts, they were 1% high and 2% for 50 bond lengths, and 1% high and 13% for 53 coordination numbers. No formation energy or thermal conductivity was compared.", "properties": {"density": {"bar": "met", "least_change_taken_as_resolved": "12%"}, "Young's modulus": {"bar": "missed, with an error in a change of 21% (23% among films), against a bar of 11% and 64% for predicting no change", "least_change_taken_as_resolved": "26%"}, "refractive index": {"bar": "missed, with an error in a change of 4.1% among films, against a bar of 3.5% and 19% for predicting no change", "least_change_taken_as_resolved": "7%"}, "dielectric constant κ": {"bar": "missed, with an error in a change of 37% (45% among films), against a bar of 15% and 90% for predicting no change", "least_change_taken_as_resolved": "57%"}, "Tauc gap": {"bar": "missed, with an error in a change of 23%, against a bar of 9% and 39% for predicting no change", "least_change_taken_as_resolved": "26%"}, "mean bond length": {"bar": "missed, with an error in a change of 2.7% among films, against a bar of 2% and 22% for predicting no change", "least_change_taken_as_resolved": "4%"}, "mean coordination number": {"bar": "missed, with an error in a change of 13% (15% among films), against a bar of 10% and 69% for predicting no change", "least_change_taken_as_resolved": "17%"}}}, "atoms_in_the_cell": {"Nb": 6, "O": 65, "Ti": 23, "Zn": 4}, "density_g_per_cm3": 4.205, "youngs_modulus_gpa": 116.621, "mean_coordination": 5.545, "mean_bond_length_angstrom": 1.939, "formation_energy_ev_per_atom": -3.068, "static_dielectric_constant": 29.226, "refractive_index": 2.345, "tauc_gap_ev": 4.049, "bulk_modulus_gpa": 100.555, "shear_modulus_gpa": 44.624, "electronic_dielectric_constant": 5.183, "hse06_gap_between_levels_at_gamma_ev": 4.137, "failures": [], "structure_from_the_learned_potential": {"cubic_cell_side_angstrom": 10.507, "positions_angstrom": {"Nb": [[2.668, 8.929, 9.809], [3.512, 4.99, 6.512], [9.114, 1.58, 3.012], [10.177, 4.32, 0.626], [9.62, 7.928, 9.079], [0.821, 1.0, 0.671]], "O": [[3.764, 0.483, 6.084], [9.157, 1.132, 7.087], [0.982, 7.813, 9.428], [9.376, 0.076, 4.035], [3.395, 8.626, 5.348], [5.288, 2.801, 3.673], [0.513, 0.157, 9.49], [8.45, 2.65, 4.468], [9.809, 6.252, 8.17], [7.484, 6.217, 6.735], [1.979, 4.275, 7.674], [2.743, 7.539, 0.856], [4.229, 5.562, 4.891], [9.062, 8.597, 0.3], [9.962, 3.55, 6.495], [2.215, 9.358, 7.907], [2.126, 6.89, 3.103], [4.611, 6.088, 2.353], [7.344, 6.864, 2.959], [9.032, 4.6, 9.782], [7.089, 9.097, 2.083], [7.75, 3.814, 7.555], [6.259, 2.255, 6.427], [4.47, 2.223, 8.585], [9.033, 5.977, 1.455], [3.552, 3.097, 5.878], [4.208, 7.991, 9.311], [3.66, 0.062, 9.645], [3.436, 1.178, 3.62], [2.629, 6.657, 7.22], [2.527, 1.873, 1.026], [9.471, 0.608, 1.175], [1.562, 9.656, 3.594], [6.48, 4.541, 1.974], [5.753, 9.01, 7.388], [1.491, 4.706, 5.06], [9.297, 5.669, 4.229], [10.114, 8.024, 2.95], [9.021, 3.507, 2.06], [7.617, 7.334, 9.005], [4.453, 8.895, 2.635], [3.71, 5.195, 0.12], [5.979, 7.097, 0.467], [6.772, 1.991, 9.425], [6.441, 4.809, 9.442], [5.983, 7.836, 4.886], [4.949, 0.672, 1.457], [9.512, 9.182, 7.818], [6.809, 4.986, 4.414], [4.993, 2.966, 0.599], [0.734, 7.424, 5.328], [0.848, 4.861, 2.41], [0.474, 1.857, 2.52], [5.828, 0.127, 4.599], [1.391, 1.625, 7.502], [0.317, 2.711, 10.43], [7.336, 1.183, 2.346], [3.282, 4.01, 2.61], [8.68, 8.26, 5.217], [6.368, 9.956, 9.945], [0.812, 9.907, 5.967], [1.917, 9.789, 1.016], [4.968, 4.735, 7.498], [1.178, 5.421, 0.079], [1.267, 1.962, 4.921]], "Ti": [[6.029, 3.193, 8.208], [8.722, 7.711, 1.911], [5.226, 1.31, 10.103], [5.711, 7.555, 2.187], [6.044, 10.492, 2.734], [2.522, 5.69, 1.494], [0.145, 0.254, 7.618], [8.385, 2.578, 6.305], [5.448, 5.091, 0.451], [2.264, 0.442, 4.764], [3.945, 2.315, 2.006], [8.002, 5.493, 8.38], [7.546, 6.792, 5.099], [10.169, 8.99, 4.607], [0.632, 5.977, 4.079], [2.056, 8.217, 6.438], [1.152, 3.181, 6.429], [5.159, 9.201, 5.7], [2.597, 8.586, 2.452], [6.006, 8.389, 9.128], [8.067, 4.906, 2.9], [4.842, 1.902, 5.267], [5.172, 4.671, 3.575]], "Zn": [[3.165, 0.932, 7.914], [7.952, 10.343, 0.407], [1.592, 3.26, 3.422], [1.314, 5.804, 8.677]]}}, "structure_relaxed_by_dft": {"cubic_cell_side_angstrom": 10.533, "positions_angstrom": {"Nb": [[2.648, 8.952, 9.839], [3.51, 5.013, 6.514], [9.137, 1.594, 3.026], [10.207, 4.331, 0.626], [9.638, 7.942, 9.088], [0.817, 1.002, 0.688]], "O": [[3.702, 0.499, 6.082], [9.188, 1.148, 7.1], [0.978, 7.849, 9.446], [9.464, 0.093, 4.044], [3.463, 8.555, 5.431], [5.29, 2.84, 3.701], [0.488, 0.181, 9.512], [8.479, 2.649, 4.497], [9.846, 6.26, 8.216], [7.61, 6.205, 6.731], [1.997, 4.278, 7.698], [2.709, 7.553, 0.857], [4.238, 5.572, 4.892], [9.065, 8.583, 0.297], [9.977, 3.621, 6.527], [2.191, 9.401, 7.933], [2.174, 6.886, 3.121], [4.669, 6.089, 2.335], [7.375, 6.885, 2.934], [9.028, 4.607, 9.82], [7.101, 9.126, 2.094], [7.737, 3.801, 7.596], [6.219, 2.265, 6.437], [4.44, 2.259, 8.628], [9.089, 5.982, 1.468], [3.513, 3.108, 5.909], [4.19, 8.021, 9.354], [3.652, 0.073, 9.668], [3.406, 1.253, 3.637], [2.601, 6.661, 7.264], [2.545, 1.87, 1.022], [9.484, 0.609, 1.182], [1.633, 9.681, 3.635], [6.535, 4.545, 1.978], [5.749, 9.01, 7.43], [1.509, 4.741, 5.082], [9.339, 5.708, 4.221], [10.218, 8.062, 2.91], [9.079, 3.512, 2.087], [7.629, 7.335, 9.002], [4.461, 8.894, 2.619], [3.708, 5.225, 0.117], [6.006, 7.115, 0.425], [6.738, 1.966, 9.424], [6.429, 4.802, 9.458], [6.056, 7.853, 4.921], [4.974, 0.712, 1.479], [9.57, 9.184, 7.8], [6.854, 5.016, 4.418], [5.002, 2.998, 0.605], [0.769, 7.461, 5.323], [0.851, 4.884, 2.406], [0.494, 1.831, 2.522], [5.776, 0.129, 4.607], [1.385, 1.632, 7.505], [0.34, 2.725, 10.475], [7.362, 1.165, 2.397], [3.286, 4.038, 2.592], [8.75, 8.278, 5.166], [6.361, 9.957, 9.996], [0.833, 9.952, 5.963], [1.917, 9.808, 1.017], [4.991, 4.75, 7.469], [1.17, 5.432, 0.065], [1.202, 2.022, 4.93]], "Ti": [[6.001, 3.192, 8.199], [8.778, 7.717, 1.929], [5.207, 1.311, 10.123], [5.745, 7.572, 2.123], [6.039, 10.51, 2.759], [2.515, 5.711, 1.475], [0.139, 0.245, 7.642], [8.445, 2.618, 6.337], [5.445, 4.995, 0.457], [2.218, 0.509, 4.795], [3.926, 2.329, 2.034], [8.023, 5.484, 8.42], [7.62, 6.799, 5.101], [10.245, 9.019, 4.583], [0.664, 6.006, 4.089], [2.072, 8.236, 6.475], [1.149, 3.198, 6.469], [5.193, 9.182, 5.73], [2.607, 8.595, 2.464], [6.005, 8.384, 9.183], [8.108, 4.921, 2.901], [4.817, 1.911, 5.278], [5.204, 4.702, 3.59]], "Zn": [[3.155, 0.94, 7.94], [7.951, 10.32, 0.463], [1.575, 3.292, 3.421], [1.312, 5.819, 8.689]]}}, "run_times": ["melt and quench on the learned potential PET-MAD-S 1.6 (with VASP's single points, to correct its pressure), 6 runs (96 to 99 atoms): 5,757 to 5,937 s each on 4 vCPUs (AMD EPYC, Intel Xeon).", "r²SCAN+rVV10 relaxation in VASP, 6 runs (96 to 99 atoms): 673 to 10,641 s each on 16 vCPUs (AMD EPYC, Intel Xeon).", "r²SCAN response to a field in VASP, 4 runs (96 to 99 atoms): 1,346 to 3,009 s each on 16 vCPUs (AMD EPYC).", "r²SCAN+rVV10 force constants in VASP, 4 runs (96 to 99 atoms): 1,057 to 1,667 s each on 16 vCPUs (AMD EPYC, Intel Xeon).", "r²SCAN+rVV10 elastic constants in VASP, 6 runs (96 to 99 atoms): 2,626 to 6,649 s each on 16 vCPUs (AMD EPYC, Intel Xeon).", "HSE06 levels in VASP, 4 runs (96 to 99 atoms): 331 to 391 s each on 16 vCPUs (AMD EPYC, Intel Xeon).", "r²SCAN optical spectrum in VASP, 4 runs (96 to 99 atoms): 653 to 876 s each on 16 vCPUs (AMD EPYC)."]}